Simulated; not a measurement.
{"formula": "NiPd2B", "space_group": "Pmma", "property": "optical response and colour of a metal", "method": {"name": "r²SCAN", "program": "dft", "known_error": "In our tests on 21 metals, its reflectance near 633 nm missed the measured one by 4 percentage points in the median, but by 19 to 28 in copper, TiN and AuAl₂, and in an earlier test by 38 in VN."}, "notes": ["The spectrum is that of independent particles, without local fields or spin–orbit coupling. The free electrons' damping isn't calculated, but taken as 0.1 eV. The transitions between bands are smeared by 0.1 eV, and their lifetimes, which would smooth peaks and dips, are left out.", "A reflectance is a flat surface's at normal incidence, and the colour is that of its mirror reflection in daylight. They and ε are means over polarisations. The film is free-standing and has that mean ε, and the sunlight is AM1.5G. The sphere is far smaller than the wavelength, and a value for a range is a mean over photon energy.", "The lowest plasmon is taken as the first energy at which ε₁ rises through zero with an ε₂ under 2, or under 5 if that zero is sharp. The strongest peak of energy loss can lie far higher. Over 8 eV ε₁ often grazes zero, so the plasmon can be many eV wide, and another zero could have counted. Its energy hasn't been tested against measurement."], "values": {"unscreened_plasma_energy_of_free_electrons_eV": 4.23, "least_unscreened_plasma_energy_over_polarisations_eV": 3.55, "polarisation_of_plasmon_and_onset": "along a", "lowest_plasmon_eV": 20.44, "interband_onset_eV": null, "reflectance_percent": {"450 nm": 54, "550 nm": 61, "633 nm": 61, "650 nm": 62}, "permittivity_at_633_nm": {"ε1": -6.8, "ε2": 21}, "interband_ε2": {"0.5 eV": 83, "0.75 eV": 66, "1 eV": 48, "1.25 eV": 38, "1.5 eV": 28, "2 eV": 20, "3 eV": 12, "5 eV": 5.3}, "plasmonic_quality_−ε1/ε2_at_633_nm": 0.33, "colour_CIELAB": {"L*": 82, "a*": -2, "b*": 5, "C*": 6}, "sunlight_absorbed_by_an_opaque_piece_percent": 35, "daylight_through_a_10_nm_film_percent": 23, "width_of_hyperbolic_range_eV": 0.0, "absorption_of_a_small_sphere_in_water_um2_per_um3": {"400 to 700 nm": 17, "700 to 1350 nm": 4.3}, "mean_interband_ε2_from_800_to_2500_nm": 50}, "structure": {"cell": {"a": 4.72, "b": 2.908, "c": 6.74}, "sites": [["Ni", "2a", 0, 0, 0], ["Pd", "2e", 0.25, 0, 0.3681], ["Pd", "2f", 0.25, 0.5, 0.7283], ["B", "2f", 0.25, 0.5, 0.1425]], "relaxed_in": "r²SCAN", "starting_structure": "a calculated one from the Alexandria database"}, "ground_state": {"method": "r²SCAN", "program": "dft", "energy_above_hull_meV_per_atom": 98, "magnetic_order": "none"}, "notes_on_the_results": {"notes": ["The free electrons' plasma energy is 4.23 eV (4.6 along a, 4.5 along b and 3.5 along c). The plasmon is given for light polarised along a, where the crystal conducts best. That polarisation's ε₁ first rises through zero at 5.07 eV, but with an ε₂ of 4.9 that is too damped to count as a plasmon. With such a loss a zero counts only if its width is under a fifth of its energy, and this one's width is 2.74 eV. The lowest zero that is sharp, or has little loss, is the plasmon at 20.44 eV.", "For light polarised along a, the ε₂ of the transitions between bands is already over 1 at 0.3 eV, the lowest energy that is looked at, so no onset is given. A clear window, in which it stays under 1 just above the plasmon, is looked for only where the plasmon lies under 5 eV.", "At 633 nm, depending on the polarisation, it reflects 57% along a, 64% along b and 63% along c, a contrast of 7 points.", "The absorption of a small sphere of it in water has no strong, clear peak between 0.5 and 5 eV, but rises to 72 μm² per μm³ by 5 eV. The sphere's plasmon needs ε₁ near −3.5 and a small ε₂.", "From 4.80 eV to 8 eV, the highest that is looked at, ε₁ is negative for one polarisation and positive for another. But to count as hyperbolic it has to be larger in size than ε₂ in both, and no such range is 0.05 eV wide. Within that stretch it comes nearest at 7.99 eV, where ε is −0.63 + 3.8i along a, 0.52 + 4.5i along b and 0.58 + 3.4i along c."]}, "run_times": {"this_property": ["r²SCAN single point with independent-particle optics (8 atoms, 630 k-points, 315-point k-mesh for the optics, 119 bands, k·p interpolation between the k-points): 3.2 min on 4 vCPUs (Intel Xeon)."]}}